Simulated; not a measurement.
{"series": "cyclo[CH2CH2CH2CH2CH2CH]* → cyclo[CH2CH2CH2CH2CHCH]* + H*, on the clean faces of conductors", "what_changes": "the face", "about": "These values are gathered from the members' own records, and the series may have further members that aren't given here. A pair of members is compared in the methods that have both. The methods disagree on it if two put it in opposite orders, each by more than any stated margin, and it's otherwise too close to tell if one is within that margin. Signs are counted likewise. A percentage is null where the mean size is within the margin. Agreement between methods doesn't show that they're right.", "quantities": [{"quantity": "the reaction's energy, in eV", "methods_and_checks": ["Plane-wave PAW DFT. rev-vdW-DF2 made the structures and vibrations, from starts that learned potentials proposed, and r²SCAN+rVV10, optB88-vdW and RPBE are single points on those structures. optB88-vdW is close kin to rev-vdW-DF2, so their agreement shows little, and RPBE has no dispersion, so it binds large fragments too weakly. A star marks what is adsorbed. Each fragment is alone in its cell on a clean face, where a film that grows is crowded and rough. Energies are electronic, with no zero-point energy unless they say so. Against 9 binding energies of H, O and small molecules on Ru, Rh and Ir, derived from measurements, the mean absolute error was 0.33 eV (29% of the mean size) in rev-vdW-DF2, 0.49 (43%) in r²SCAN+rVV10, 0.33 (29%) in optB88-vdW and 0.29 (25%) in RPBE. In rev-vdW-DF2, all of them were too strong. RPBE's error is mostly that of NH₃ and two alkanes, which it binds too weakly or not at all. In rev-vdW-DF2, 7 differences between them of over 0.2 eV (0.61 on average) were 25% off, and 100% had the right sign. So rev-vdW-DF2 missed our pass mark (0.2 eV and 25%, with differences under 50% off and 85% right in sign). Trends between faces are barely tested. No measured case had a halogen, a precursor or a large ligand, or was on Mo or a compound."], "members": [{"member": "Al₃Ti(110)", "rev-vdW-DF2": 0.39, "r²SCAN+rVV10": 0.38, "optB88-vdW": 0.41, "RPBE": 0.39}, {"member": "C49-TiSi₂(021)", "rev-vdW-DF2": 0.25, "r²SCAN+rVV10": 0.16, "optB88-vdW": 0.29, "RPBE": 0.26}, {"member": "C54-TiSi₂(111)", "rev-vdW-DF2": 0.4, "r²SCAN+rVV10": 0.43, "optB88-vdW": 0.4, "RPBE": 0.62}, {"member": "C54-TiSi₂(131)", "rev-vdW-DF2": 0.35, "r²SCAN+rVV10": 0.41, "optB88-vdW": 0.37, "RPBE": 0.55}, {"member": "Co(0001)", "rev-vdW-DF2": -0.42, "r²SCAN+rVV10": -0.49, "optB88-vdW": -0.3, "RPBE": -0.13}, {"member": "CsCl-type RuSi(110)", "rev-vdW-DF2": 0.07, "r²SCAN+rVV10": 0.06, "optB88-vdW": 0.22, "RPBE": 0.15}, {"member": "Cu(111)", "rev-vdW-DF2": -0.07, "r²SCAN+rVV10": -0.15, "optB88-vdW": -0.06, "RPBE": -0.14}, {"member": "Ir(100)", "rev-vdW-DF2": -0.59, "r²SCAN+rVV10": -0.71, "optB88-vdW": -0.5, "RPBE": -0.44}, {"member": "Ir(111)", "rev-vdW-DF2": -0.13, "r²SCAN+rVV10": -0.24, "optB88-vdW": -0.01, "RPBE": -0.04}, {"member": "Ir(211)", "rev-vdW-DF2": -0.74, "r²SCAN+rVV10": -0.88, "optB88-vdW": -0.65, "RPBE": -0.55}, {"member": "Mo(110)", "rev-vdW-DF2": -0.76, "r²SCAN+rVV10": -0.88, "optB88-vdW": -0.62, "RPBE": -0.41}, {"member": "Mo(111)", "rev-vdW-DF2": -0.42, "r²SCAN+rVV10": -0.48, "optB88-vdW": -0.34, "RPBE": -0.05}, {"member": "Mo(321)", "rev-vdW-DF2": -0.57, "r²SCAN+rVV10": -0.66, "optB88-vdW": -0.49, "RPBE": -0.25}, {"member": "Mo₃Si(110)", "rev-vdW-DF2": 0.93, "r²SCAN+rVV10": 0.96, "optB88-vdW": 0.95, "RPBE": 0.83}, {"member": "Mo₅Si₃(110)", "rev-vdW-DF2": -0.43, "r²SCAN+rVV10": -0.5, "optB88-vdW": -0.38, "RPBE": -0.03}, {"member": "Ni(111)", "rev-vdW-DF2": -0.35, "r²SCAN+rVV10": -0.44, "optB88-vdW": -0.22, "RPBE": -0.11}, {"member": "Pt(111)", "rev-vdW-DF2": -0.14, "r²SCAN+rVV10": -0.26, "optB88-vdW": -0.04, "RPBE": -0.14}, {"member": "Rh(100)", "rev-vdW-DF2": -0.38, "r²SCAN+rVV10": -0.46, "optB88-vdW": -0.31, "RPBE": -0.22}, {"member": "Rh(111)", "rev-vdW-DF2": -0.34, "r²SCAN+rVV10": -0.44, "optB88-vdW": -0.25, "RPBE": -0.21}, {"member": "Rh(211)", "rev-vdW-DF2": -0.58, "r²SCAN+rVV10": -0.66, "optB88-vdW": -0.52, "RPBE": -0.38}, {"member": "Ru(0001)", "rev-vdW-DF2": -0.46, "r²SCAN+rVV10": -0.54, "optB88-vdW": -0.35, "RPBE": -0.24}, {"member": "Ru(10-11)", "rev-vdW-DF2": -0.56, "r²SCAN+rVV10": -0.61, "optB88-vdW": -0.48, "RPBE": -0.61}, {"member": "Ru(10-15)", "rev-vdW-DF2": -0.59, "r²SCAN+rVV10": -0.64, "optB88-vdW": -0.59, "RPBE": -0.6}, {"member": "RuAl(100)", "rev-vdW-DF2": 0.52, "r²SCAN+rVV10": 0.8, "optB88-vdW": 0.43, "RPBE": 0.65}, {"member": "RuAl(110)", "rev-vdW-DF2": -0.52, "r²SCAN+rVV10": -0.5, "optB88-vdW": -0.56, "RPBE": -0.54}, {"member": "TiN(100)", "rev-vdW-DF2": 0.63, "r²SCAN+rVV10": 0.69, "optB88-vdW": 0.57, "RPBE": 0.7}, {"member": "TiSi(210)", "rev-vdW-DF2": 0.29, "r²SCAN+rVV10": 0.32, "optB88-vdW": 0.26, "RPBE": 0.17}, {"member": "Ti₅Si₃(0001)", "note": "cyclo[CH2CH2CH2CH2CH2CH]* has no spin in r²SCAN+rVV10, which would make the slab a stronger magnet. Its energy includes rev-vdW-DF2's change with spin less the clean slab's, of -0.03 eV. cyclo[CH2CH2CH2CH2CH2CH]* had the program's warning on its electronic state: unconfirmed state. cyclo[CH2CH2CH2CH2CHCH]* has no spin in r²SCAN+rVV10, which would make the slab a stronger magnet. Its energy includes rev-vdW-DF2's change with spin less the clean slab's, of -0.02 eV. cyclo[CH2CH2CH2CH2CHCH]* had the program's warning on its electronic state: unconfirmed state. H* has no spin in r²SCAN+rVV10, which would make the slab a stronger magnet. Its energy includes rev-vdW-DF2's change with spin less the clean slab's, of -0.03 eV. H* had the program's warning on its electronic state: changed order, unconfirmed state.", "rev-vdW-DF2": -0.72, "r²SCAN+rVV10": -0.69, "optB88-vdW": -0.67, "RPBE": -0.39}, {"member": "W(110)", "rev-vdW-DF2": -0.86, "r²SCAN+rVV10": -1.11, "optB88-vdW": -0.68, "RPBE": -0.56}, {"member": "hexagonal MoSi₂(10-11)", "rev-vdW-DF2": -0.13, "r²SCAN+rVV10": -0.26, "optB88-vdW": -0.08, "RPBE": -0.16}, {"member": "tetragonal MoSi₂(110)", "rev-vdW-DF2": -0.14, "r²SCAN+rVV10": -0.24, "optB88-vdW": 0.01, "RPBE": 0.12}, {"member": "tetragonal MoSi₂(112)", "rev-vdW-DF2": 0.3, "r²SCAN+rVV10": 0.21, "optB88-vdW": 0.32, "RPBE": 0.36}, {"member": "tetragonal WSi₂(112)", "rev-vdW-DF2": 0.23, "r²SCAN+rVV10": 0.13, "optB88-vdW": 0.26, "RPBE": 0.28}, {"member": "β-Mo₂N(001)", "rev-vdW-DF2": -0.26, "r²SCAN+rVV10": -0.15, "optB88-vdW": 0.0, "RPBE": 0.27}, {"member": "γ-TiAl(110)", "rev-vdW-DF2": -0.13, "r²SCAN+rVV10": -0.16, "optB88-vdW": -0.1, "RPBE": 0.03}], "agreement": {"margin": 0.05, "all methods but RPBE": {"on_each_member's_sign": {"agree": 31, "disagree": 0, "too_close_to_tell": 4}, "on_each_pair's_order": {"agree": 513, "disagree": 16, "too_close_to_tell": 66}}, "all methods": {"on_each_member's_sign": {"agree": 28, "disagree": 2, "too_close_to_tell": 5}, "on_each_pair's_order": {"agree": 473, "disagree": 44, "too_close_to_tell": 78}}, "r²SCAN+rVV10 against rev-vdW-DF2": {"on_each_member's_sign": {"agree": 35, "disagree": 0}, "on_each_pair's_order": {"agree": 529, "disagree": 5, "too_close_to_tell": 61}, "mean_difference": -0.0477, "mean_absolute_difference_as_percent_of_the_mean_size": 20.3, "mean_absolute_difference_in_changes_between_members_as_percent_of_their_mean_size": 18.4}, "optB88-vdW against rev-vdW-DF2": {"on_each_member's_sign": {"agree": 31, "disagree": 0, "too_close_to_tell": 4}, "on_each_pair's_order": {"agree": 526, "disagree": 5, "too_close_to_tell": 64}, "mean_difference": 0.0634, "mean_absolute_difference_as_percent_of_the_mean_size": 18.2, "mean_absolute_difference_in_changes_between_members_as_percent_of_their_mean_size": 15.5}, "RPBE against rev-vdW-DF2": {"on_each_member's_sign": {"agree": 29, "disagree": 2, "too_close_to_tell": 4}, "on_each_pair's_order": {"agree": 483, "disagree": 32, "too_close_to_tell": 80}, "mean_difference": 0.146, "mean_absolute_difference_as_percent_of_the_mean_size": 40.3, "mean_absolute_difference_in_changes_between_members_as_percent_of_their_mean_size": 35.5}}}, {"quantity": "the barrier, as the rise from the reactants to the highest of them, the top and the products, in eV", "methods_and_checks": ["Plane-wave PAW DFT. rev-vdW-DF2 made the structures and vibrations, from starts that learned potentials proposed, and r²SCAN+rVV10, optB88-vdW and RPBE are single points on those structures. optB88-vdW is close kin to rev-vdW-DF2, so their agreement shows little, and RPBE has no dispersion, so it binds large fragments too weakly. A star marks what is adsorbed. Each fragment is alone in its cell on a clean face, where a film that grows is crowded and rough. Energies are electronic, with no zero-point energy unless they say so. Against 15 barriers of small molecules on Ru, Rh, Ir and NiAl, derived from measurements (three are those of functionals that match molecular beams, one of them RPBE), the mean absolute error was 0.41 eV (46% of the mean size) in rev-vdW-DF2, 0.50 (55%) in r²SCAN+rVV10, 0.35 (39%) in optB88-vdW and 0.16 (18%) in RPBE. On average rev-vdW-DF2 put the 7 from the gas 0.56 eV (77%) too low, the 5 splittings on the surface 0.29 eV (31%) too low and the 3 recombinations 0.28 eV (22%) too high. In rev-vdW-DF2, 29 differences between them of over 0.2 eV (0.87 on average) were 58% off, and 86% had the right sign. So rev-vdW-DF2 missed our pass mark (0.2 eV and 25%, with differences under 50% off and 85% right in sign). RPBE met it. Trends between faces are barely tested. No measured case had a halogen, a precursor or a large ligand, or was on Mo or a silicide."], "members": [{"member": "Al₃Ti(110)", "rev-vdW-DF2": 1.22, "r²SCAN+rVV10": 1.27, "optB88-vdW": 1.29, "RPBE": 1.36}, {"member": "C49-TiSi₂(021)", "rev-vdW-DF2": 1.35, "r²SCAN+rVV10": 1.45, "optB88-vdW": 1.39, "RPBE": 1.42}, {"member": "C54-TiSi₂(111)", "rev-vdW-DF2": 1.37, "r²SCAN+rVV10": 1.49, "optB88-vdW": 1.39, "RPBE": 1.57}, {"member": "C54-TiSi₂(131)", "rev-vdW-DF2": 0.78, "r²SCAN+rVV10": 0.93, "optB88-vdW": 0.79, "RPBE": 0.91}, {"member": "Co(0001)", "rev-vdW-DF2": 0.28, "r²SCAN+rVV10": 0.27, "optB88-vdW": 0.4, "RPBE": 0.41}, {"member": "CsCl-type RuSi(110)", "rev-vdW-DF2": 0.87, "r²SCAN+rVV10": 0.89, "optB88-vdW": 1.06, "RPBE": 0.94}, {"member": "Cu(111)", "rev-vdW-DF2": 0.82, "r²SCAN+rVV10": 0.77, "optB88-vdW": 0.91, "RPBE": 0.88}, {"member": "Ir(100)", "rev-vdW-DF2": 0.34, "r²SCAN+rVV10": 0.3, "optB88-vdW": 0.42, "RPBE": 0.43}, {"member": "Ir(111)", "rev-vdW-DF2": 0.58, "r²SCAN+rVV10": 0.57, "optB88-vdW": 0.68, "RPBE": 0.53}, {"member": "Ir(211)", "rev-vdW-DF2": 0.26, "r²SCAN+rVV10": 0.18, "optB88-vdW": 0.37, "RPBE": 0.5}, {"member": "Mo(110)", "rev-vdW-DF2": 0.21, "r²SCAN+rVV10": 0.17, "optB88-vdW": 0.34, "RPBE": 0.47}, {"member": "Mo(111)", "rev-vdW-DF2": 0.38, "r²SCAN+rVV10": 0.45, "optB88-vdW": 0.45, "RPBE": 0.54}, {"member": "Mo(321)", "rev-vdW-DF2": 0.17, "r²SCAN+rVV10": 0.16, "optB88-vdW": 0.2, "RPBE": 0.36}, {"member": "Mo₃Si(110)", "rev-vdW-DF2": 1.17, "r²SCAN+rVV10": 1.27, "optB88-vdW": 1.26, "RPBE": 1.2}, {"member": "Mo₅Si₃(110)", "rev-vdW-DF2": 1.09, "r²SCAN+rVV10": 1.16, "optB88-vdW": 1.18, "RPBE": 1.44}, {"member": "Ni(111)", "rev-vdW-DF2": 0.37, "r²SCAN+rVV10": 0.32, "optB88-vdW": 0.54, "RPBE": 0.57}, {"member": "Pt(111)", "rev-vdW-DF2": 0.76, "r²SCAN+rVV10": 0.73, "optB88-vdW": 0.87, "RPBE": 0.66}, {"member": "Rh(100)", "rev-vdW-DF2": 0.29, "r²SCAN+rVV10": 0.29, "optB88-vdW": 0.38, "RPBE": 0.32}, {"member": "Rh(111)", "rev-vdW-DF2": 0.5, "r²SCAN+rVV10": 0.5, "optB88-vdW": 0.56, "RPBE": 0.51}, {"member": "Rh(211)", "rev-vdW-DF2": 0.15, "r²SCAN+rVV10": 0.12, "optB88-vdW": 0.24, "RPBE": 0.33}, {"member": "Ru(0001)", "rev-vdW-DF2": 0.29, "r²SCAN+rVV10": 0.27, "optB88-vdW": 0.39, "RPBE": 0.4}, {"member": "Ru(10-11)", "rev-vdW-DF2": 0.29, "r²SCAN+rVV10": 0.3, "optB88-vdW": 0.35, "RPBE": 0.21}, {"member": "Ru(10-15)", "rev-vdW-DF2": 0.1, "r²SCAN+rVV10": 0.11, "optB88-vdW": 0.14, "RPBE": 0.11}, {"member": "RuAl(100)", "rev-vdW-DF2": 1.16, "r²SCAN+rVV10": 1.27, "optB88-vdW": 1.15, "RPBE": 1.23}, {"member": "RuAl(110)", "rev-vdW-DF2": 0.07, "r²SCAN+rVV10": 0.08, "optB88-vdW": 0.09, "RPBE": 0.09}, {"member": "TiN(100)", "rev-vdW-DF2": 1.12, "r²SCAN+rVV10": 1.25, "optB88-vdW": 1.12, "RPBE": 1.25}, {"member": "TiSi(210)", "rev-vdW-DF2": 0.8, "r²SCAN+rVV10": 0.89, "optB88-vdW": 0.82, "RPBE": 0.78}, {"member": "Ti₅Si₃(0001)", "note": "cyclo[CH2CH2CH2CH2CH2CH]* has no spin in r²SCAN+rVV10, which would make the slab a stronger magnet. Its energy includes rev-vdW-DF2's change with spin less the clean slab's, of -0.03 eV. cyclo[CH2CH2CH2CH2CH2CH]* had the program's warning on its electronic state: unconfirmed state. cyclo[CH2CH2CH2CH2CHCH]* has no spin in r²SCAN+rVV10, which would make the slab a stronger magnet. Its energy includes rev-vdW-DF2's change with spin less the clean slab's, of -0.02 eV. cyclo[CH2CH2CH2CH2CHCH]* had the program's warning on its electronic state: unconfirmed state. H* has no spin in r²SCAN+rVV10, which would make the slab a stronger magnet. Its energy includes rev-vdW-DF2's change with spin less the clean slab's, of -0.03 eV. H* had the program's warning on its electronic state: changed order, unconfirmed state. The top has no spin in r²SCAN+rVV10, which would make the slab a stronger magnet. Its energy includes rev-vdW-DF2's change with spin less the clean slab's, of -0.04 eV. The top had the program's warning on its electronic state: changed order, unconfirmed state.", "rev-vdW-DF2": 0.96, "r²SCAN+rVV10": 1.09, "optB88-vdW": 0.97, "RPBE": 1.07}, {"member": "W(110)", "rev-vdW-DF2": 0.21, "r²SCAN+rVV10": 0.1, "optB88-vdW": 0.37, "RPBE": 0.45}, {"member": "hexagonal MoSi₂(10-11)", "rev-vdW-DF2": 1.4, "r²SCAN+rVV10": 1.48, "optB88-vdW": 1.5, "RPBE": 1.58}, {"member": "tetragonal MoSi₂(110)", "rev-vdW-DF2": 0.7, "r²SCAN+rVV10": 0.74, "optB88-vdW": 0.84, "RPBE": 0.78}, {"member": "tetragonal MoSi₂(112)", "rev-vdW-DF2": 1.76, "r²SCAN+rVV10": 1.88, "optB88-vdW": 1.8, "RPBE": 1.89}, {"member": "tetragonal WSi₂(112)", "rev-vdW-DF2": 1.71, "r²SCAN+rVV10": 1.76, "optB88-vdW": 1.75, "RPBE": 1.79}, {"member": "β-Mo₂N(001)", "rev-vdW-DF2": 0.48, "r²SCAN+rVV10": 0.59, "optB88-vdW": 0.57, "RPBE": 0.53}, {"member": "γ-TiAl(110)", "rev-vdW-DF2": 1.04, "r²SCAN+rVV10": 1.07, "optB88-vdW": 1.09, "RPBE": 1.32}], "agreement": {"margin": 0.05, "all methods but RPBE": {"on_each_member's_sign": {"agree": 35, "disagree": 0}, "on_each_pair's_order": {"agree": 514, "disagree": 7, "too_close_to_tell": 74}}, "all methods": {"on_each_member's_sign": {"agree": 35, "disagree": 0}, "on_each_pair's_order": {"agree": 491, "disagree": 28, "too_close_to_tell": 76}}, "r²SCAN+rVV10 against rev-vdW-DF2": {"on_each_member's_sign": {"agree": 35, "disagree": 0}, "on_each_pair's_order": {"agree": 532, "disagree": 0, "too_close_to_tell": 63}, "mean_difference": 0.032, "mean_absolute_difference_as_percent_of_the_mean_size": 8.3, "mean_absolute_difference_in_changes_between_members_as_percent_of_their_mean_size": 14.2}, "optB88-vdW against rev-vdW-DF2": {"on_each_member's_sign": {"agree": 35, "disagree": 0}, "on_each_pair's_order": {"agree": 533, "disagree": 1, "too_close_to_tell": 61}, "mean_difference": 0.0749, "mean_absolute_difference_as_percent_of_the_mean_size": 10.5, "mean_absolute_difference_in_changes_between_members_as_percent_of_their_mean_size": 10.2}, "RPBE against rev-vdW-DF2": {"on_each_member's_sign": {"agree": 35, "disagree": 0}, "on_each_pair's_order": {"agree": 512, "disagree": 17, "too_close_to_tell": 66}, "mean_difference": 0.108, "mean_absolute_difference_as_percent_of_the_mean_size": 17.1, "mean_absolute_difference_in_changes_between_members_as_percent_of_their_mean_size": 21.2}}}]}